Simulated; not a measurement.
{"formula": "Sr2Cu2CmRuO9", "space_group": "P3m1", "property": "relaxed structure and formation energy", "method": {"name": "r²SCAN", "program": "dft", "known_error": "On compounds of Pa to Cm in our tests, with or without rVV10, it missed over 50 measured formation enthalpies by 0.07 to 0.08 eV per atom and 147 volumes by 2.2% on average."}, "notes": ["DFT took every step of the relaxation. No distortion of lower symmetry was looked for, except any that an order of spins or orbitals brings, so the crystal may be unstable against one.", "The values with spin–orbit coupling rest on a further run, with no atom moved and the spins started along c. All the others leave it out. With Pa to Cm we haven't tested the coupling's effect on the formation energy against measurement, and it can differ much between functionals and between programs.", "The hull is built from a list of measured and predicted phases of these elements, in the same method. Most of those were relaxed by a learned potential and then loosely by DFT, which in a few left the potential's cell as it was.", "In our tests the cohesive energies of 22 transition metals missed by 0.4 eV per atom on average, and a compound carries its elements' errors in proportion.", "In our tests the cohesive energies of Th to Cm missed by up to 1 eV per atom.", "The density takes Cm's mass number as 247.", "A label such as Sr1 counts that element's sites, in the structure's order.", "Nearly all the compounds of Cm from which the hull is built are copies of like elements' compounds, so a missing competing phase is likelier than usual.", "r²SCAN binds monovalent Cu in oxides too weakly against divalent Cu and the metal, by about 0.1 eV for each Cu atom in our test against measurement. So it makes Cu₂O unstable against CuO and Cu, though the real one is stable.", "Curium has no stable isotope, so this crystal is radioactive.", "Without a U, r²SCAN can turn an insulating oxide or halide with moments into a metal.", "The magnetic orders were compared without spin–orbit coupling, which is strong on Ru, and can change which is lowest.", "r²SCAN can give a metal moments that are too large, or that the real one lacks, and can choose the wrong order."], "caution": "Some of these results are doubtful; see the notes after them.", "structure": {"cell": {"a": 5.472, "c": 6.7}, "sites": [["Sr", "1a", 0, 0, 0], ["Sr", "1b", "1/3", "2/3", 0.3542], ["Cu", "1a", 0, 0, 0.5134], ["Cu", "1b", "1/3", "2/3", 0.8381], ["Cm", "1c", "2/3", "1/3", 0.6923], ["Ru", "1c", "2/3", "1/3", 0.1804], ["O", "3d", 0.1666, 0.8334, 0.6743], ["O", "3d", 0.5071, 0.4929, 0.9948], ["O", "3d", 0.8308, 0.1692, 0.3446]], "relaxed_in": "r²SCAN", "before_relaxation": {"source": "a guess, made by putting other elements into another crystal's structure, with its cell estimated from like compounds, by learned potentials and a fit to DFT's volumes", "space_group": "P-3m1", "cell": {"a": 5.471, "c": 6.696}, "sites": [["Sr", "2d", "1/3", "2/3", 0.3199], ["Cu", "2d", "1/3", "2/3", 0.8367], ["Cm", "1a", 0, 0, 0], ["Ru", "1b", 0, 0, 0.5], ["O", "3e", 0.5, 0, 0], ["O", "6i", 0.16, 0.84, 0.6733]]}}, "values": {"formation_energy_eV_per_atom": -1.933, "energy_above_hull_meV_per_atom": 73, "cohesive_energy_eV_per_atom": 5.07, "band_gap_eV": 0.0, "states_at_fermi_level_per_eV_per_atom": 0.08, "unenhanced_sommerfeld_coefficient_mJ_per_K2_per_mol_of_atoms": 0.19, "density_g_per_cm3": 7.59, "volume_Å3_per_atom": 11.58, "magnetic_order": "ferrimagnetic", "kind_of_order_is_decided_in_this_method": false, "net_moment_μB_per_formula_unit": 4.03, "formation_energy_with_spin_orbit_eV_per_atom": -1.926, "band_gap_with_spin_orbit_eV": 0.0, "states_at_fermi_level_with_spin_orbit_per_eV_per_atom": 0.1, "dimensions_of_bonding": 3, "is_polar": true, "nearest_neighbours_Å": {"Cu–O": 1.91, "Ru–O": 1.91, "Cm–O": 2.53, "Sr–O": 2.66}, "neighbours": {"Sr1 and Sr2": "12 O at 2.66 to 2.92 Å [SrO₁₂ cuboctahedron]", "Cu1 and Cu2": "6 O at 1.91 to 1.96 Å [CuO₆ octahedron, angles 88 to 94°]", "Cm": "12 O (3 at 2.53, 6 at 2.74 and 3 at 2.80 Å) [CmO₁₂ cuboctahedron]", "Ru": "6 O (3 at 1.91 and 3 at 1.96 Å) [RuO₆ octahedron, angles 84 to 93°]", "O1": "2 Cu at 1.91 and 1.92 Å (180° apart), 2 Sr at 2.66 and 2.69 Å and 2 Cm at 2.74 Å", "O2 and O3": "1 Cu at 1.95 to 1.96 Å, 1 Ru at 1.91 to 1.96 Å (Cu–O–Ru 173 to 180°), 1 Cm at 2.53 to 2.80 Å and 3 Sr at 2.74 to 2.92 Å"}, "shortest_distances_of_other_pairs_Å": {"Sr–Cu": 3.24, "Cm–Ru": 3.27, "Cu–Cm": 3.31, "Sr–Ru": 3.37, "Sr–Cm": 3.77, "Cu–Cu": 3.84, "Cu–Ru": 3.87, "Sr–Sr": 3.95}, "lowest_mixture_of_other_formulas": [{"formula": "Sr5Ru4O15", "space_group": "P-3c1", "share_of_atoms": 0.326, "formation_energy_eV_per_atom": -2.084, "structure_is_by_analogy": true}, {"formula": "SrCu2O4", "space_group": "I4_1/a", "share_of_atoms": 0.285, "formation_energy_eV_per_atom": -1.467, "structure_is_by_analogy": true}, {"formula": "Cu2CmO4", "space_group": "I4_1/a", "share_of_atoms": 0.181, "formation_energy_eV_per_atom": -1.792, "structure_is_by_analogy": true}, {"formula": "Cm11O20", "space_group": "P-1", "share_of_atoms": 0.115, "formation_energy_eV_per_atom": -3.207, "structure_is_by_analogy": true}, {"formula": "Sr4Ru2O9", "space_group": "P321", "share_of_atoms": 0.093, "formation_energy_eV_per_atom": -2.319, "structure_is_from": "the Materials Project"}], "energy_above_that_mixture_meV_per_atom": 73}, "notes_on_the_results": {"notes": ["The states at the Fermi level are averaged over about 0.1 eV. Its bands overlap so little that this average may be what gives it most of them, so they and the Sommerfeld coefficient are only rough.", "The crystal's relaxation began in space group P-3m1 with 15 atoms in the primitive cell, and didn't keep that symmetry.", "Through its 12 O, each Sr shares faces with 3 Sr, 5 Cu, 3 Cm and 3 Ru, and corners with 9 Sr and 3 Cm. Through its 6 O, each Cu shares faces with 5 Sr and 3 Cm, and corners with 3 Cu (Cu–O–Cu 180°) and 3 Ru. Through its 12 O, Cm shares faces with 6 Sr, 6 Cu and 2 Ru, and corners with 6 Sr and 6 Cm. Through its 6 O, Ru shares faces with 6 Sr and 2 Cm, and corners with 6 Cu.", "The formation energy is relative to fcc Sr (ferromagnetic in r²SCAN, unlike the real metal; the moments lower that metal by about 8 meV per Sr atom), fcc Cu, antiferromagnetic distorted double hcp Cm, hcp Ru and O₂ molecules.", "Another structure of this formula, one built by analogy with a form of Sr₂NdCu₂RuO₉, in space group P-3m1, lies 1 meV per atom above the crystal, which counts as a tie, and has nearly the same volume.", "The magnetic order is undecided, since the lowest states are too close to rank with confidence.", "The gap depends on the order: in r²SCAN and on the same k-points, another state, with opposed spins and no net moment, has a gap of 0.20 eV.", "It has no gap, as the valence and conduction bands overlap, by at least 0.15 eV.", "With spin–orbit coupling it has no gap, as the valence and conduction bands, of both spins together, overlap by at least 0.16 eV. Without it there is none, as they overlap by at least 0.15 eV. The two overlaps come from different k-points, so a change in them needn't all be the coupling's."]}, "run_times": {"relaxation_and_ground_state": ["r²SCAN single point, 9 runs (15 atoms, spin-polarised): from 22 s (72 k-points) to 5.8 min (135 k-points, light settings) on 4 vCPUs (Intel Xeon), summing to 12 min.", "r²SCAN single point, 9 runs (spin-polarised): from 31 s (30 atoms, 72 k-points, light settings) to 97 s (30 atoms, 243 k-points) on 16 vCPUs (Intel Xeon), summing to 7.7 min.", "r²SCAN relaxation, 4 runs (spin-polarised): from 71 s (15 atoms, 288 k-points, 5 steps) to 4.8 min (15 atoms, 486 k-points, 5 steps) on 16 vCPUs (Intel Xeon), summing to 11 min.", "r²SCAN single point with band energies, 4 runs (15 atoms, 486 k-points, spin-polarised): from 64 s (bands at 27 k-points) to 1.7 min (bands at 131 k-points) on 16 vCPUs, summing to 5.2 min.", "r²SCAN single point with density of states (15 atoms, 135 k-points, 1,080-point k-mesh for the density of states, spin-polarised): 50 s on 16 vCPUs (Intel Xeon).", "r²SCAN+SOC single point with density of states (15 atoms, 135 k-points, 1,080-point k-mesh for the density of states): 7.2 min on 16 vCPUs (Intel Xeon).", "r²SCAN+SOC single point with band energies (15 atoms, 135 k-points, bands at 14 k-points): 2.6 min on 16 vCPUs (Intel Xeon).", "Together these used 10 vCPU-hours."]}}